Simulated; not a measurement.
{"formula": "CuTi3V2(PO4)6", "space_group": "P1", "property": "relaxed structure and formation energy", "method": {"name": "r²SCAN+U (U = 1.4 eV on Ti and 1 eV on V)", "program": "dft", "known_error": "On oxides and halides with a U in our tests, it missed measured formation enthalpies by 0.03 eV per atom and volumes by 1% on average. Its competing phases and elements may have used any of our builds. Put on one zero, their energies agreed within 0.13 meV per atom in nine of ten, but about one magnetic run in fifty ended in another state."}, "notes": ["A learned potential took the relaxation's first steps, and DFT finished it. No distortion of lower symmetry was looked for, except any that an order of spins or orbitals brings, so the crystal may be unstable against one.", "The hull is built from a list of measured and predicted phases of these elements, in the same method. Most of those were relaxed by a learned potential and then loosely by DFT, which in a few left the potential's cell as it was.", "The energies of the metals with a U, and of O₂, F₂ and Cl₂, each have a shift that is fitted to measured formation enthalpies.", "A label such as Ti1 counts that element's sites, in the structure's order.", "The formation energy is relative to fcc Cu, Ti's fitted energy, V's fitted energy, black P (measured enthalpies usually start from red P or else from white P, which lies higher) and O₂'s fitted energy.", "r²SCAN binds monovalent Cu in oxides too weakly against divalent Cu and the metal, by about 0.1 eV for each Cu atom in our test against measurement. So it makes Cu₂O unstable against CuO and Cu, though the real one is stable.", "r²SCAN+U can choose the wrong magnetic order, or give one to a crystal that really has none."], "caution": "Some of these results are doubtful; see the notes after them.", "structure": {"cell": {"a": 8.427, "b": 8.448, "c": 8.505, "alpha": 60.87, "beta": 60.56, "gamma": 61.27}, "sites": [["Cu", "1a", 0, 0, 0], ["Ti", "1a", 0.2846, 0.2809, 0.2928], ["Ti", "1a", 0.4946, 0.4939, 0.5066], ["Ti", "1a", 0.7874, 0.7836, 0.7971], ["V", "1a", 0.1416, 0.1354, 0.1496], ["V", "1a", 0.6405, 0.6374, 0.6494], ["P", "1a", 0.0979, 0.6813, 0.4042], ["P", "1a", 0.1887, 0.5961, 0.9054], ["P", "1a", 0.3904, 0.0913, 0.6943], ["P", "1a", 0.6033, 0.8912, 0.1937], ["P", "1a", 0.6849, 0.3911, 0.1067], ["P", "1a", 0.8926, 0.1886, 0.6066], ["O", "1a", 0.0222, 0.646, 0.8412], ["O", "1a", 0.0558, 0.1915, 0.4094], ["O", "1a", 0.101, 0.8711, 0.2487], ["O", "1a", 0.143, 0.5169, 0.3412], ["O", "1a", 0.1664, 0.7445, 0.9666], ["O", "1a", 0.1961, 0.3971, 0.0647], ["O", "1a", 0.228, 0.0888, 0.8858], ["O", "1a", 0.2489, 0.6196, 0.4915], ["O", "1a", 0.3311, 0.1334, 0.5302], ["O", "1a", 0.3852, 0.5661, 0.7409], ["O", "1a", 0.4055, 0.0517, 0.2037], ["O", "1a", 0.4691, 0.2481, 0.6396], ["O", "1a", 0.5251, 0.3227, 0.1474], ["O", "1a", 0.5517, 0.8958, 0.7118], ["O", "1a", 0.5727, 0.7311, 0.3915], ["O", "1a", 0.615, 0.4754, 0.2625], ["O", "1a", 0.6452, 0.8243, 0.0334], ["O", "1a", 0.7005, 0.5513, 0.9096], ["O", "1a", 0.7321, 0.3845, 0.5715], ["O", "1a", 0.7611, 0.9505, 0.1595], ["O", "1a", 0.8262, 0.022, 0.6589], ["O", "1a", 0.876, 0.2381, 0.1091], ["O", "1a", 0.8984, 0.6972, 0.5642], ["O", "1a", 0.9494, 0.1711, 0.7551]], "relaxed_in": "r²SCAN+U (U = 1.4 eV on Ti and 1 eV on V)", "before_relaxation": {"source": "a calculated one from the Materials Project", "space_group": "R3", "cell": {"a": 8.684, "c": 20.702}, "sites": [["Cu", "3a", 0, 0, 0], ["Ti", "3a", 0, 0, 0.208], ["Ti", "3a", 0, 0, 0.4988], ["Ti", "3a", 0, 0, 0.7105], ["V", "3a", 0, 0, 0.3551], ["V", "3a", 0, 0, 0.8562], ["P", "9b", 0.0384, 0.3708, 0.7687], ["P", "9b", 0.0397, 0.6678, 0.2702], ["O", "9b", 0.0046, 0.1905, 0.1626], ["O", "9b", 0.0052, 0.8128, 0.6645], ["O", "9b", 0.0162, 0.1815, 0.779], ["O", "9b", 0.0207, 0.8366, 0.2778], ["O", "9b", 0.1274, 0.4569, 0.7064], ["O", "9b", 0.1585, 0.6892, 0.2113], ["O", "9b", 0.1622, 0.6878, 0.592], ["O", "9b", 0.1635, 0.4882, 0.1002]]}}, "values": {"formation_energy_eV_per_atom": -2.602, "energy_above_hull_meV_per_atom": 68, "band_gap_eV": 0.47, "gap_is_direct": false, "least_direct_gap_eV": 0.48, "density_g_per_cm3": 3.34, "volume_Å3_per_atom": 12.13, "magnetic_order": "ferrimagnetic", "kind_of_order_is_decided_in_this_method": false, "net_moment_μB_per_formula_unit": 5.0, "dimensions_of_bonding": 3, "is_polar": true, "nearest_neighbours_Å": {"P–O": 1.48, "Ti–O": 1.86, "Cu–O": 1.91, "V–O": 2.11}, "neighbours": {"Cu": "6 O at 1.91 to 2.24 Å [CuO₆ octahedron, uneven bonds, angles 77 to 106°]", "Ti1 and Ti2": "6 O at 1.86 to 2.04 Å [TiO₆ octahedron, angles 79 to 98°]", "Ti3": "6 O at 1.87 to 2.08 Å [TiO₆ octahedron, uneven bonds, angles 77 to 97°]", "V1": "6 O at 2.11 to 2.20 Å [VO₆ octahedron, angles 73 to 107°]", "V2": "6 O at 2.16 to 2.21 Å", "P1, P2, P3, P4, P5 and P6": "4 O at 1.48 to 1.56 Å", "O1, O4, O8, O9, O12, O13, O16, O17 and O21": "1 P at 1.53 to 1.55 Å and 1 Ti at 1.86 to 1.91 Å (P–O–Ti 153 to 158°)", "O2, O6, O10, O11, O14, O15, O18, O19 and O23": "1 P at 1.55 to 1.56 Å, 1 Ti at 1.99 to 2.08 Å and 1 V at 2.16 to 2.21 Å", "O3, O7 and O22": "1 P at 1.50 to 1.53 Å, 1 V at 2.11 to 2.17 Å and 1 Cu at 2.01 to 2.24 Å", "O5, O20 and O24": "1 P at 1.48 to 1.49 Å and 1 Cu at 1.91 to 2.00 Å (P–O–Cu 145 to 150°)"}, "shortest_distances_of_other_pairs_Å": {"Cu–V": 2.93, "Ti–V": 2.96}, "lowest_mixture_of_other_formulas": [{"formula": "Ti2O(PO4)2", "space_group": "C2/m", "share_of_atoms": 0.361, "formation_energy_eV_per_atom": -2.893, "structure_is_by_analogy": true}, {"formula": "VPO4", "space_group": "Cmcm", "share_of_atoms": 0.333, "formation_energy_eV_per_atom": -2.574, "structure_is_from": "the Materials Project"}, {"formula": "TiP2O7", "space_group": "P2_1/c", "share_of_atoms": 0.278, "formation_energy_eV_per_atom": -2.761, "structure_is_by_analogy": true}, {"formula": "Cu", "share_of_atoms": 0.028}], "energy_above_that_mixture_meV_per_atom": 68}, "notes_on_the_results": {"notes": ["The crystal's relaxation began in space group R3 with 36 atoms in the primitive cell, and didn't keep that symmetry.", "Through its 6 O, Cu shares a face with 1 V, and corners with 6 P. Through its 6 O, each Ti shares a face with 1 V, and corners with 6 P. Through its 6 O, V1 shares faces with 1 Cu and 1 Ti, and corners with 6 P. Through its 6 O, V2 shares faces with 2 Ti, and corners with 6 P. Through its 4 O, each P shares corners with 1 Cu, 3 Ti and 2 V.", "No other structure of this formula was found to lie lower.", "The magnetic order is undecided, since the lowest states are too close to rank with confidence.", "The starting structure's symmetry leaves electrons in a partly filled degenerate level, so strains that split it were tried too, and led to this state.", "Occupations of the d shells' natural orbitals, out of 1 for each spin, with U = 1.4 eV on Ti and 1 eV on V: Ti3, majority 0.27 × 2, 0.18 × 2, 0.16 and minority 0.27, 0.26, 0.17 × 2, 0.15; Ti2, majority 0.28, 0.27, 0.18 × 2, 0.16 and minority 0.28, 0.27, 0.17 × 2, 0.14; Ti1, majority 0.27 × 2, 0.19, 0.18 × 2 and minority 0.27, 0.26, 0.16 × 2, 0.13; V2, majority 0.99 × 2, 0.93, 0.13, 0.12 and minority 0.11, 0.10, 0.03, 0.02 × 2. Other sites are left out.", "The electrons with a U may settle in several states, and this is the lowest that a search found in this cell.", "The band gap is indirect, from the zone-boundary point k = (0.5, 0, 0.5) to the zone-boundary point k = (0, 0.5, 0.5). Both edges of the gap belong to the majority spin. The least direct gap within one spin lies at the zone-boundary point k = (0.5, 0, 0.5). Here k is in the reciprocal axes of the conventional cell.", "The crystal has moments on Cu, which has no U, and in our tests on such compounds the gap in r²SCAN+U was typically a third of HSE06's."]}, "run_times": {"relaxation_and_ground_state": ["The learned potential PET-OMat, first guess at the structure, which DFT may not use (36 atoms): 16 s on 4 vCPUs (AMD EPYC).", "r²SCAN+U single point, 13 runs: from 31 s (36 atoms, 50 k-points, spin-polarised, light settings) to 3.0 min (36 atoms, 6×6×6 k-mesh, spin-polarised) on 16 vCPUs (AMD EPYC), summing to 18 min.", "r²SCAN+U search for the lowest filling of the orbitals, 3 runs (36 atoms, spin-polarised, light settings): from 48 s (8 k-points) to 3.8 min (9 k-points) on 4 vCPUs (AMD EPYC), summing to 6.8 min.", "r²SCAN+U relaxation (36 atoms, 98 k-points, spin-polarised, 9 steps): 9.0 min on 16 vCPUs (AMD EPYC).", "r²SCAN+U single point, 75 runs: from 18 s (36 atoms, 3×3×3 k-mesh, spin-polarised, light settings) to 4.5 min (72 atoms, 64 k-points, spin-polarised) on 16 vCPUs (AMD EPYC), summing to 88 min.", "r²SCAN+U relaxation, 13 runs (spin-polarised): from 82 s (36 atoms, 90 k-points, 2 steps) to 3.9 min (36 atoms, 48 k-points, 14 steps) on 16 vCPUs (AMD EPYC), summing to 32 min.", "r²SCAN+U single point with band energies, 2 runs (36 atoms, 128 k-points, spin-polarised): 2.5 min (bands at 53 k-points) and 4.2 min (bands at 228 k-points) on 16 vCPUs (AMD EPYC).", "Together these used 42 vCPU-hours."]}}